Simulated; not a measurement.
{"film": "amorphous In–Ga oxide (In:Ga = 3:1)", "defect": "one added H", "method": "Plane-wave PAW DFT in VASP 6.6.1, with the potentials In_d, Ga_d_GW, Zn, O and H, at 450 eV, in a periodic amorphous cell of about 72 metal atoms, made self-consistent at the one k-point (¼, ¼, ¼). Each run begins with a rough one in PBEsol, which in a charged cell gives a BRMIX warning, as it starts from neutral atoms. Every run is a single point at a structure that r²SCAN relaxed in our DFT code, in a cell that a learned potential had quenched. A defect's structure is a minimum from a search about one site. It needn't be the lowest there, nor its charge the stable one. The cell has one defect for about 100 O, and a uniform background cancels any charge. Its O are matched to the perfect film's by the least movement, which also names any vacant site, and a distance from the defect is from the nearest of that site and its H. r²SCAN and LAK are meta-GGAs, and HSE06 is a screened hybrid. A shift is a core electron's binding energy, as XPS sees it, less its element's mean in the perfect cell. An initial-state shift has no hole, and is that of the depth of r²SCAN's 1s level, for the metals too. A shift with the hole comes from the cost in total energy of taking an electron from one atom's O 1s, In 3d, Ga 2p or Zn 2p shell and out of the cell, while the valence electrons relax, without spin, and the atoms and the other core electrons are held. That cost less the 1s level's depth is set against its mean over eight O, or two atoms of that metal, drawn at random from the perfect cell, and the difference is added to the initial-state shift. A defect's cell is aligned with the perfect one on the levels of the half of the atoms that lie furthest from the defect. The atoms described are any hydroxyl's O, the nearest metal to any H on metal and, where electrons are trapped, the nearby metal or pair of metals whose spheres gain most s electrons in r²SCAN. Beside an H, those must also match the metals that hold the electrons in our DFT code. If that leaves no O or no metal, the most changed one is added, which is that within 4 Å whose 1s level the defect moves most, up or down. In, Ga and Zn count as bonded to O within 2.65, 2.35 and 2.5 Å, and to H within 2.45, 2.2 and 2.25, and H to O within 1.3.", "film's_making": "The film is modelled by 8 cubic, periodic and stoichiometric cells of 180 atoms, with no surface and no hydrogen of their own. A learned potential cooled each from a melt, at 10 K/ps from 1,900 to 700 K, at no pressure. r²SCAN relaxed the cells to zero pressure, though a cube keeps a shear stress of about 1 GPa, and aged them: it put a vacancy (neutral, and +2) or a proton at each O, or a hydride beside each metal atom, relaxed, undid that and relaxed again, and kept any form that was over 0.04 eV lower with no O–O or metal–metal bond. A wider search can still find lower ones. A sputtered or ALD film isn't made so, and its structure may differ.", "known_errors": "An initial-state shift can have the wrong sign beside a defect: in our first 450 or so defects, r²SCAN's hole added 0.4 to 1.0 eV at a hydroxyl, and took 0.3 to 1.0 eV from a metal with trapped electrons, 0.2 ± 0.1 from a hydride's metal and 0.1 ± 0.2 from an O beside a vacancy. Beside a charged defect that was alone, with no free carriers, the shifts would be roughly 0.2 eV higher for each positive charge and lower for each negative one, which can be 100% of them, and that isn't added. The few drawn atoms leave the zero of the shifts with a hole unsure by about 0.04 eV, or 8% of a shift of 0.5 eV. In five defects' cells, a cutoff of 600 eV or four k-points moved r²SCAN's shifts by at most 0.01 eV, or 2% of their mean size. Between gases, such shifts were within about 5% of those of PySCF with all electrons, though each metal had only two or three gases. No larger cell was tried, and no second code has repeated a film.", "lab_check": "Against hydroxyls' measured O 1s shifts in eight crystalline hydroxides and oxyhydroxides, r²SCAN's were 14% (0.16 eV) off on average, mostly too small, which passes our bar of 25%. LAK's and HSE06's were 12% off. In amorphous InGaZnO₄, ZnGa₂O₄ and ZnAl₂O₄, seven separations of O 1s from a metal's line, less the same in that metal's own oxide, were 92% (0.23 eV) off in r²SCAN, which misses that bar, though the sources themselves scatter by 0.1 to 0.3 eV. The shifts of metal–metal bonds in GaSe and InSe had the right sign and were 33% too small, but are too few for a test. No shift at a vacancy or a hydride was checked.", "series": "XPS shifts: added H atoms in amorphous In–Ga oxide (In:Ga = 3:1)", "cell": {"name": "cell 1, site 87, from a later search", "atoms_with_no_defect": "In54 Ga18 O108", "side_Å": 13.27, "film's_density_g/cm³": 6.51}, "charge": "−1", "hydrogen_is": "H on metal", "atoms_within_4_Å_of_the_defect_or_described_below,_by_their_numbers_in_this_cell,_xyz_in_Å": "H 180: 0.00 0.00 0.00; Ga 68: -0.87 -1.29 0.18; In 35: -1.29 1.97 -0.21; O 122: -0.11 2.10 1.55; O 140: -0.83 1.18 -2.29; O 164: -1.49 -1.81 -1.50; O 145: -2.35 -0.88 1.22; O 87: 0.01 -2.74 0.85; In 34: -0.39 -0.73 -3.00; O 175: 1.40 -1.64 -2.31; In 38: 0.76 0.80 3.07; O 161: 0.44 3.14 -0.88; O 100: -3.03 1.15 -0.95; O 76: 2.60 0.98 -2.17; Ga 54: 2.95 -0.76 -1.85; O 86: 3.25 -1.46 -0.17; O 85: 1.67 -1.15 2.93; In 23: 0.99 2.15 -2.72; O 72: 2.58 1.47 2.08; In 8: 1.69 3.21 0.99", "about_this_form": ["The perfect film here is a lower form of the cell, to which the search for this defect led, though the drawn atoms are the first form's.", "This form came from a search for H on metal, which usually isn't the lowest at this charge: in r²SCAN a hydroxyl beside a metal–metal bond is often lower.", "The film doesn't go back once this defect is undone, so its changes include a lasting rearrangement."], "atoms": [{"line": "O 1s of atom 140", "is": "the most changed O within 4 Å", "neighbours_(and_how_many_O_each_metal_has)": "In at 2.09 Å (5 O), In at 2.11 Å (6 O), In at 2.27 Å (6 O), In at 2.40 Å (6 O)", "from_the_defect_Å": 2.71, "in_the_perfect_film": "In at 2.06 Å (5 O), In at 2.16 Å (5 O), In at 2.18 Å (6 O)", "moved_from_there_Å": 0.42, "initial-state_shift_in_r²SCAN_eV": -0.37, "of_which_the_change_from_the_perfect_film_eV": -0.35, "shift_with_the_hole_eV": {"r²SCAN": -0.57, "LAK": -0.61, "HSE06": -0.58}}, {"line": "Ga 2p of atom 68", "is": "the nearest metal to an H on metal", "neighbours": "O at 1.82, 1.85 and 1.87 Å; H at 1.57 Å; nearest metal In at 3.24 Å", "from_the_defect_Å": 1.57, "in_the_perfect_film": "O at 1.83, 1.83, 1.86 and 1.88 Å; nearest metal In at 3.25 Å", "moved_from_there_Å": 0.24, "initial-state_shift_in_r²SCAN_eV": 0.15, "of_which_the_change_from_the_perfect_film_eV": 0.2, "shift_with_the_hole_eV": {"r²SCAN": 0.07, "LAK": 0.04, "HSE06": 0.06}}], "other_atoms_within_4_Å": {"columns": "the atom (and its neighbours), its distance from the defect in Å, its initial-state shift in r²SCAN, and the change in that from the perfect film, in eV", "rows": ["In 35 (6 O and 1 H, was 6 O) 2.37 0.14 0.62", "O 122 (In4, was In2Ga) 2.61 0.19 0.30", "O 164 (InGa2) 2.79 0.38 -0.13", "O 145 (In2Ga) 2.79 0.38 0.14", "O 87 (In2Ga) 2.87 0.13 -0.08", "In 34 (5 O) 3.11 0.14 -0.27", "O 175 (In2Ga) 3.16 0.47 0.18", "In 38 (6 O, was 5 O) 3.27 0.06 0.08", "O 161 (In3, was In4) 3.29 -0.68 -0.26", "O 100 (In2Ga) 3.38 -0.40 -0.10", "O 76 (In2Ga) 3.52 -0.09 -0.04", "Ga 54 (4 O) 3.56 0.00 0.04", "O 86 (In2Ga) 3.56 -0.06 0.13", "O 85 (In3) 3.56 -0.30 0.15", "In 23 (6 O, was 5 O) 3.61 -0.42 -0.51", "O 72 (In4, was In3) 3.63 0.29 0.28", "In 8 (6 O, was 5 O) 3.76 0.32 0.35"]}, "initial-state_shifts_in_r²SCAN_of_the_cell's_108_O": {"mean_change_from_the_perfect_film_of_the_12_within_4_Å_eV": 0.02, "greatest_eV": {"here": 1.01, "at_the_same_sites_in_the_perfect_film": 0.95}, "number_over_+0.8_eV": {"here": 2, "at_the_same_sites_in_the_perfect_film": 2}}, "rough_addition_to_the_shifts_beside_the_defect_if_it_were_alone,_with_no_background_or_free_carriers,_as_a_point_charge_in_the_film's_calculated_static_permittivity_eV": -0.17, "mean_seconds_for_one_hole_on_16_vCPUs,_with_the_last_two_starting_from_r²SCAN's_orbitals": {"the start in PBEsol": 276, "r²SCAN": 456, "LAK": 720, "HSE06": 2430}, "run_times": ["r²SCAN ground state, with core levels and field gradients, in VASP, 2 runs (180 to 181 atoms): 672 to 748 s each on 16 vCPUs (AMD EPYC, Intel Xeon).", "single points with a core hole in r²SCAN, then LAK, then HSE06, in VASP, 2 runs (181 atoms): 3,708 to 4,059 s each on 16 vCPUs (AMD EPYC).", "LAK ground state, with core levels and field gradients, in VASP (181 atoms): 1,364 s on 16 vCPUs (AMD EPYC).", "HSE06 ground state, with core levels and field gradients, in VASP (181 atoms): 3,254 s on 16 vCPUs (AMD EPYC)."]}